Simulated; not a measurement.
{"formula": "CuAsO4", "space_group": "I4_1md", "property": "magnetic ground state among collinear orders", "method": {"name": "r²SCAN", "program": "dft", "known_error": "On insulators without a U in our tests, it told rightly whether a magnet has a net moment or is an antiferromagnet in 124 of 135, missed measured ordered moments by 0.4 μB on average, and gave an order to 9 of 22 that really have none. Its competing phases and elements may have used any of our builds. Put on one zero, their energies agreed within 0.13 meV per atom in nine of ten, but about one magnetic run in fifty ended in another state."}, "notes": ["The moments are spins alone, and a site's is that within a sphere whose radius is about 0.4 of its atom's shortest bond.", "A label such as O1 counts that element's sites, in the structure's order."], "caution": "Some of these results are doubtful; see the notes after them.", "values": {"magnetic_order": "antiferromagnetic", "kind_of_order_is_decided_in_this_method": true, "net_moment_μB_per_formula_unit": 0.0, "site_moments_μB": {"Cu": [0.95, -0.95], "O1": [0.2, -0.2, 0.03, -0.03], "O2": [0.09, -0.09]}, "list_of_orders": [{"order": "the ground state's order (spins opposed in 3/4 of the Cu–Cu pairs at 3.45 Å, half at 5.29 Å and 1/4 at 7.14 Å)", "energy_meV_per_magnetic_atom": -157}, {"order": "spins opposed in 3/4 of the Cu–Cu pairs at 3.45 Å, half at 5.29 Å and half at 7.14 Å", "energy_meV_per_magnetic_atom": -156}, {"order": "spins opposed in all of the Cu–Cu pairs at 3.45 Å, none at 5.29 Å and all at 7.14 Å", "energy_meV_per_magnetic_atom": -142}, {"order": "spins opposed in half of the Cu–Cu pairs at 3.45 Å, half at 5.29 Å and half at 7.14 Å", "energy_meV_per_magnetic_atom": -136}, {"order": "parallel spins", "energy_meV_per_magnetic_atom": 0}]}, "structure": {"cell": {"a": 6.245, "c": 5.788}, "sites": [["Cu", "4a", 0, 0, 0], ["As", "4a", 0, 0, 0.4857], ["O", "8b", 0, 0.1913, 0.2561], ["O", "8b", 0, 0.1908, 0.7276]], "relaxed_in": "r²SCAN", "starting_structure": "a calculated one from the Alexandria database"}, "ground_state": {"method": "r²SCAN", "program": "dft", "energy_above_hull_meV_per_atom": 72}, "notes_on_the_results": {"notes": ["By their coarse meshes of k-points, the list's energies can be several meV off.", "Another structure of this formula, one built by analogy with a form of AuAsO₄, in space group C2/c, lies 15 meV per atom below the crystal.", "Spins are opposed in 3/4 of the Cu–Cu pairs at 3.44 Å. The spins form (101) layers 1.1 to 3.2 Å apart, two up and two down.", "This is the lowest state found from eight collinear starts. The list's distances and energies, per Cu, are from rougher runs with fewer k-points, on the structure relaxed from parallel spins. With the two compared states relaxed and with the full k-points, this state lies 174 meV per Cu below parallel spins. The list leaves out further states, from −80 up. In the list, the states at −142 and 0 are metals.", "In its magnetic order, a distortion shifts atoms by up to 0.02 Å, which is averaged out in the structure that is given.", "Without a U, the gap in r²SCAN of a compound with moments on an open d shell can be several times too narrow."]}}